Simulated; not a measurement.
{"formula": "Y2AgAu3Al4", "space_group": "P-4m2", "property": "electric field gradients and quadrupole couplings", "method": {"name": "r²SCAN", "program": "dft", "known_error": "These runs use's own PAW data, which differ from the ground state's."}, "notes": ["The gradients are for atoms at rest. Vzz is the tensor's principal value of largest size. A coupling is the size of eQVzz/h, for the isotope's tabulated quadrupole moment Q (Stone, IAEA, INDC(NDS)-0833, 2021). A site's number counts its element's sites in the structure's order.", "Spin–orbit coupling is left out, which can move the gradients at and beside Au. In our tests it moved some heavy elements' by next to nothing, and Bi's in Bi₂Se₃ by over half.", "At Y, Ag, Al1, Al2 and Al3, a coarser mesh of k-points may change the gradient by up to a quarter, or by 0.04 × 10²¹ V/m² where it is small."], "structure": {"cell": {"a": 4.289, "c": 10.596}, "sites": [["Y", "2g", 0, 0.5, 0.2508], ["Ag", "1a", 0, 0, 0], ["Au", "1b", 0.5, 0.5, 0], ["Au", "2g", 0, 0.5, 0.6336], ["Al", "1c", 0.5, 0.5, 0.5], ["Al", "1d", 0, 0, 0.5], ["Al", "2g", 0, 0.5, 0.8659]], "relaxed_in": "r²SCAN", "starting_structure": "a calculated one from the Alexandria database"}, "values": {"sites": {"Y": {"Vzz_1e21_V_per_m2": 3.63, "asymmetry": 0.08}, "Ag": {"Vzz_1e21_V_per_m2": -2.57, "asymmetry": 0.0}, "Au1": {"Vzz_1e21_V_per_m2": -10.0, "asymmetry": 0.0, "Vzz_axis": "along c", "isotope": "197Au", "quadrupole_coupling_size_MHz": 133, "highest_NQR_line_MHz": 66.3}, "Au2": {"Vzz_1e21_V_per_m2": 7.9, "asymmetry": 0.04, "Vzz_axis": "along c (towards a neighbouring Al)", "isotope": "197Au", "quadrupole_coupling_size_MHz": 104, "highest_NQR_line_MHz": 52.2}, "Al1": {"Vzz_1e21_V_per_m2": -0.41, "asymmetry": 0.0, "isotope": "27Al", "quadrupole_coupling_size_MHz": 1.44, "highest_NQR_line_MHz": 0.431}, "Al2": {"Vzz_1e21_V_per_m2": -0.37, "asymmetry": 0.0, "isotope": "27Al", "quadrupole_coupling_size_MHz": 1.32, "highest_NQR_line_MHz": 0.396}, "Al3": {"Vzz_1e21_V_per_m2": 0.34, "asymmetry": 0.13, "isotope": "27Al", "quadrupole_coupling_size_MHz": 1.22, "highest_NQR_line_MHz": 0.364}}}, "ground_state": {"method": "r²SCAN", "program": "dft", "energy_above_hull_meV_per_atom": 0, "magnetic_order": "none"}, "notes_on_the_results": {"notes": ["By Löwdin's projections in the DFT code, Au1's d orbitals hold 9.59 electrons, and dxy + dx²−y² − (dxz + dyz)/2 − dz² is +0.02, with z along the axis of Vzz; Au2's d orbitals hold 9.53 electrons, and dxy + dx²−y² − (dxz + dyz)/2 − dz² is +0.01, with z along the axis of Vzz. These counts move charge from anions to cations, so they compare only between sites with like neighbours, and to about 0.03 electron. A positive imbalance makes Vzz more positive, but uneven p orbitals, which aren't counted, often outweigh it.", "The gradient at Au1 and Au2 is less sure than the known error says. Those of linear gold(I) were 11 to 38% too small, and those of square-planar gold(III) up to 1.9 mm/s off, most of all where the measured one is near zero."]}, "run_times": {"this_property": ["r²SCAN single point with electric field gradients (10 atoms, 1,960 k-points): 2.5 min on 4 vCPUs (Intel Xeon).", "r²SCAN single point with electric field gradients on a coarser k-mesh as a check (10 atoms, 968 k-points): 32 s on 4 vCPUs (Intel Xeon).", "r²SCAN single point (10 atoms, 432 k-points): 20 s on 4 vCPUs (AMD EPYC).", "Together these used 14 vCPU-minutes."]}}